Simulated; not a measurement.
{"formula": "Fe7Si4O16", "space_group": "P2_1/c", "property": "refractive index and optical absorption", "method": {"name": "r²SCAN+U by independent particles, moved to HSE06's gap, without excitons, local fields, phonons or spin–orbit coupling", "program": "dft", "known_error": "We have no test on magnets, and in our tests on 54 other crystals with direct gaps over 1.2 eV, it missed the refractive index measured below the gap by 3% on average."}, "notes": ["In a magnet one shift for all transitions is crude, and those within an ion's own shell, which colour many such crystals, are missing.", "The onsets share the error of HSE06's gap. In our tests on 44 magnetic insulators of 3d metals, HSE06 missed the measured gap, mostly an edge of absorption, by 0.7 eV on average, and was usually too wide.", "Coordinates of k are in the reciprocal axes of the conventional cell.", "The remaining notes are on the crystal's structure and ground state.", "In our tests on oxides, the gap in r²SCAN with a U missed measured ones by 0.5 eV on average, and was about as often too wide as too narrow.", "r²SCAN+U can choose the wrong magnetic order, or give one to a crystal that really has none."], "caution": "Some of these results are doubtful; see the notes after them.", "values": {"refractive_index_at_long_wavelengths": 1.91, "electronic_permittivity": 3.63, "refractive_index_at_589_nm": 1.95, "refractive_index_at_589_nm_by_polarisation": {"at 28° from c": 1.92, "along b": 1.97, "at 27° from a": 1.97}, "birefringence_at_long_wavelengths": 0.02, "birefringence_at_589_nm": 0.051, "abbe_number": null, "onset_of_direct_absorption_at_1_per_μm_eV": 2.04, "onset_above_band_gap_eV": 0.29, "onset_of_direct_absorption_at_10_per_μm_eV": 3.96, "direct_absorption_at_589_nm_per_μm": 0.9, "efficiency_of_an_ideal_solar_cell_0.5_μm_thick_by_direct_absorption_percent": 11.3}, "structure": {"cell": {"a": 11.859, "b": 4.844, "c": 10.32, "beta": 90.85}, "sites": [["Fe", "2a", 0, 0, 0], ["Fe", "4e", 0.1262, 0.0182, 0.2807], ["Fe", "4e", 0.2648, 0.5026, 0.5047], ["Fe", "4e", 0.3809, 0.501, 0.2271], ["Si", "4e", 0.1299, 0.5687, 0.0976], ["Si", "4e", 0.3795, 0.0611, 0.4034], ["O", "4e", 0.0215, 0.7094, 0.1682], ["O", "4e", 0.129, 0.2333, 0.0913], ["O", "4e", 0.1289, 0.7102, 0.9529], ["O", "4e", 0.2408, 0.7099, 0.1692], ["O", "4e", 0.2731, 0.2262, 0.3306], ["O", "4e", 0.371, 0.7302, 0.3932], ["O", "4e", 0.3737, 0.1724, 0.5526], ["O", "4e", 0.4815, 0.1987, 0.3198]], "relaxed_in": "r²SCAN+U (U = 2.5 eV on Fe)", "starting_structure": "a calculated one from the Materials Project"}, "ground_state": {"method": "r²SCAN+U", "program": "dft", "energy_above_hull_meV_per_atom": 19, "magnetic_order": "antiferromagnetic"}, "notes_on_the_results": {"notes": ["Every transition is moved up by 0.53 eV, which makes the least direct gap 1.79 eV, as in HSE06. The band gap in HSE06 is 1.75 eV, and without phonons nothing is absorbed between the two. The calculated cell is nearly 2 copies of a smaller one, whose bands it folds together, so the least direct gap here may be an indirect gap of that smaller cell.", "The transition across r²SCAN+U's least direct gap, at the zone-boundary point k = (0, 0.5, 0) in this cell's folded zone, is forbidden or nearly so: its Kane energy 2|p|²/m is under 0.01 eV. No transition at that point up to 3.0 eV higher has a mean Kane energy of 1 eV.", "Some polarisation reaches 1 per μm at 2.02 eV, but from 2.25 to 2.73 eV none does, and only at 2.89 eV do they all. The first polarisation lies at 41° from a and the last along b, 90° apart. In between, the strongest absorption falls back to 0.02 per μm, at 2.46 eV.", "Up to 9 eV, the mean ε₂, smoothed by 0.1 eV, has peaks of 0.80 at 3.3 eV, 1.3 at 4.2 eV and 2.6 at 8.3 eV.", "Light of 589 nm lies above the direct gap, so the index there is the real part of a complex one, which we haven't tested and which can change fast with the wavelength. The mean index rises by 0.0504 from 656 to 486 nm, for an Abbe number of 18.9, which doesn't count, since the crystal absorbs at or near those wavelengths.", "Sunlight (AM1.5G) offers 21.0 mA/cm² above the band gap of 1.75 eV, of which a film 500 nm thick on a mirror, with no reflection at its front, absorbs 8.6. With only the radiative loss of a perfect absorber with that gap, a film's efficiency would be 11.3%.", "A weaker band lies below the main absorption, and the onset at 1 per μm may be either's."]}, "run_times": {"this_property": ["HSE06 single point with band energies (54 atoms, 12 k-points, bands at 6 k-points, spin-polarised): 2.6 min on 32 vCPUs (AMD EPYC).", "r²SCAN+U single point with independent-particle optics (54 atoms, 72 k-points, 432 bands, k·p interpolation between the k-points, spin-polarised): 17 s on one H100 GPU.", "r²SCAN+U single point with independent-particle optics (54 atoms, 72 k-points, 1 k-point for the optics, 136 empty bands, spin-polarised): 58 s on one H100 GPU.", "Together these used 85 vCPU-minutes and 75 s of an H100."]}}